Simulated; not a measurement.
{"formula": "Sc3IrGe2", "space_group": "Pnma", "property": "orbital make-up of the electronic states", "method": {"name": "r²SCAN, with Löwdin's projections of the states", "program": "our DFT code", "known_error": "In our tests on 61 crystals, our DFT code and VASP agreed within 0.05 eV on a centre and 1 point on a share nine times in ten, but another choice of orbitals often changes a share by 10 to 60% of itself, and typically moves a centre by 0.1 eV, or by 0.3 for an early metal's d and 0.7 for a metal's p."}, "notes": ["Our DFT code projects the states on free atoms' orbitals, made orthogonal by Löwdin's method, and our own script averages over energy, so counts and shares are approximate.", "A shell's centre is the mean energy of the middle 80% of its filled states, over all its element's atoms, and its marks are the means around their 10% and 90% points. Its count includes its share of the bonds, so a formally empty shell has one too.", "Energies are from the Fermi level, and states are counted down to −12 eV, or −17 for Sc 3d, Ge 4s and Ge 4p. A shell may have gaps between its marks, so its centre is a mean and needn't be a level. Weight in a distant band can pull a mark far out, and the centre too.", "Densities of states are of both spins, and are converged to about 5%, except beside narrow peaks and in dips. Those at the Fermi level are averaged over about 0.1 eV, so beside a steep edge they take in its tail.", "The rest of the states lies in shells that aren't named, such as most elements' outer s, or in no orbital, as between the atoms. Most metals' empty p shells aren't projected on, so their neighbours' counts and shares take in part of that weight.", "The d shell of Sc is wide enough to take in part of the neighbours' states, so its weight in the filled states and at the Fermi level can be too high.", "These states are calculated without spin–orbit coupling, which would split Ir 5d."], "structure": {"cell": {"a": 11.034, "b": 4.131, "c": 10.202}, "sites": [["Sc", "4c", 0.0524, 0.25, 0.1302], ["Sc", "4c", 0.2338, 0.25, 0.7999], ["Sc", "4c", 0.368, 0.25, 0.0604], ["Ir", "4c", 0.1248, 0.25, 0.3783], ["Ge", "4c", 0.003, 0.25, 0.6839], ["Ge", "4c", 0.3195, 0.25, 0.5089]], "relaxed_in": "r²SCAN", "starting_structure": "a calculated one from the Alexandria database"}, "values": {"filled_shells": {"Sc 3d": {"electrons_per_atom": 1.8, "centre_eV": -2.05, "lower_mark_eV": -5.7, "upper_mark_eV": -0.4}, "Ir 5d": {"electrons_per_atom": 8.1, "centre_eV": -3.13, "lower_mark_eV": -4.5, "upper_mark_eV": -1.3}, "Ge 4s": {"electrons_per_atom": 1.4, "centre_eV": -8.86, "lower_mark_eV": -9.9, "upper_mark_eV": -5.3}, "Ge 4p": {"electrons_per_atom": 3.3, "centre_eV": -2.67, "lower_mark_eV": -4.9, "upper_mark_eV": -0.6}}, "states_at_the_fermi_level_per_eV_per_atom": 0.37, "mean_states_per_eV_per_atom_in_ranges_from_the_fermi_level": {"−1.5 to 0 eV": 0.64, "−0.3 to 0 eV": 0.42, "0 to 0.3 eV": 0.49, "0 to 1.5 eV": 0.64}, "shares_at_the_fermi_level_percent": {"Sc 3d": 61, "Ge 4p": 17, "Ir 5d": 11, "Ge 4s": 1, "the rest": 10}, "states_at_the_fermi_level_per_eV_per_atom_of_its_element": {"Sc 3d": 0.45, "Ir 5d": 0.25, "Ge 4s": 0.006, "Ge 4p": 0.19}}, "ground_state": {"method": "r²SCAN", "program": "our DFT code", "energy_above_hull_meV_per_atom": 67, "magnetic_order": "none"}, "notes_on_the_results": {"notes": ["Within 1.5 eV of the Fermi level the density of states, per eV and atom and averaged over about 0.1 eV, is highest (0.92) at the upper end of that range. Within 1.5 eV of the Fermi level it is lowest (0.33) at +0.50 eV."]}, "run_times": {"this_property": ["Our DFT code, r²SCAN single point with density of states (24 atoms, 144 k-points, 672-point k-mesh for the density of states): 2.4 min on 16 vCPUs (Intel Xeon)."]}}